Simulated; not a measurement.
{"formula": "KBiO2", "space_group": "C2/c", "property": "surface energy and band edges", "of": {"face": "(0 1 0)", "termination": "K, with Bi at 0.20 Å beneath it as cut"}, "method": {"name": "r²SCAN on a slab, with HSE06 for the band edges that are marked so", "program": "dft", "known_error": "In our tests on ten faces, ionisation energies were on average 0.4 eV off in HSE06 and 0.8 in r²SCAN, and up to 1.1 and 1.7 too low (MgO), and seven faces' affinities 0.3 and 0.4 eV off on average, and up to 0.9 and 1.2; the surface energy is untested."}, "notes": ["The cut breaks 10.4 K–O (2.90 Å) bonds per nm², for the two new faces together.", "The slab is bare and stoichiometric. A learned potential (PET-OMat) chose its cut and starting positions, from which r²SCAN relaxed it, with its middle held. A reconstruction may have been missed."], "caution": "The crystal's structure or ground state is in some doubt; see the notes after the results.", "values": {"surface_energy_J_per_m2": 0.2, "ionisation_energy_eV": 3.94, "electron_affinity_eV": 1.79, "ionisation_energy_hse06_eV": 4.33, "electron_affinity_hse06_eV": 1.61, "gap_at_face_eV": 2.15, "tensile_surface_stress_averaged_over_directions_N_per_m": 0.6, "outer_atoms_move_out_from_slab_middle_A": {"K": -0.06}}, "structure": {"cell": {"a": 7.855, "b": 7.963, "c": 6.602, "beta": 132.21}, "sites": [["K", "4e", 0, 0.1195, 0.25], ["Bi", "4e", 0, 0.6449, 0.25], ["O", "8f", 0.2167, 0.1854, 0.7768]], "relaxed_in": "r²SCAN", "starting_structure": "a measured one from the Crystallography Open Database", "slab": {"atoms": 40, "thickness_A": 19.9, "surface_cell": {"a": 5.97, "b": 6.6, "gamma": 77.2}}}, "ground_state": {"method": "r²SCAN", "program": "dft", "energy_above_hull_meV_per_atom": 0, "magnetic_order": "none"}, "notes_on_the_results": {"notes": ["The values leave out spin–orbit coupling, which takes the crystal's gap from 2.15 to 2.10 eV, and can move both band edges.", "The remaining notes are on the crystal's structure and ground state.", "Its cell's c ends 11% longer than in the measured structure from which it began, which is beyond the usual error.", "Without spin–orbit coupling, a wide gap in r²SCAN of an oxide of Bi is typically within about 10% of the measured edge of absorption."]}, "run_times": {"this_property": ["The learned potential PET-OMat, first guess at the structure, which DFT may not use (8 atoms): 8 s on 4 vCPUs (AMD EPYC).", "The learned potential PET-OMat, screening and relaxations of candidate slabs, 3 runs (at most 128 atoms): from 49 s (1 face) to 3.3 min (12 faces) on 16 vCPUs (AMD EPYC), summing to 5.3 min.", "r²SCAN relaxation in a fixed cell, 2 runs (24 atoms, 9 k-points, cell with vacuum): 19 s (5 steps) and 42 s (4 steps) on 4 vCPUs (Intel Xeon).", "r²SCAN single point, 4 runs: from 4 s (8 atoms, 80 k-points) to 40 s (24 atoms, 16 k-points, cell with vacuum) on 4 vCPUs (Intel Xeon), summing to 75 s.", "r²SCAN relaxation in a fixed cell, 4 runs (9 k-points, cell with vacuum): from 11 s (24 atoms, 5 steps) to 60 s (40 atoms, 5 steps) on 16 vCPUs, summing to 1.8 min.", "r²SCAN single point, 4 runs (16 k-points, cell with vacuum): from 10 s (24 atoms) to 24 s (40 atoms) on 16 vCPUs, summing to 70 s.", "r²SCAN single point, 4 runs: from 4 s (8 atoms, 80 k-points) to 12 s (24 atoms, 9 k-points, cell with vacuum) on 4 vCPUs (AMD EPYC), summing to 36 s.", "r²SCAN single point with band energies, 3 runs (16 k-points, cell with vacuum): from 34 s (40 atoms, bands at 29 k-points) to 2.3 min (40 atoms, bands at 38 k-points) on 16 vCPUs, summing to 3.5 min.", "r²SCAN single point with band energies, 2 runs (8 atoms, bands at 1 k-point): 4 s (48 k-points) and 5 s (60 k-points) on 4 vCPUs (AMD EPYC).", "HSE06 single point with band energies (8 atoms, 60 k-points, bands at 1 k-point): 15 s on 16 vCPUs (Intel Xeon).", "HSE06 single point, 3 runs (24 atoms, cell with vacuum): from 24 s (6 k-points) to 42 s (9 k-points) on 16 vCPUs, summing to 98 s.", "Together these used 3.8 vCPU-hours.", "These runs were for 3 cuts of its faces together."]}}